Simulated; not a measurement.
{"formula": "NbW", "space_group": "P4/nmm", "property": "Bader charges", "method": {"name": "r²SCAN, with Bader's analysis of the density", "program": "our DFT code", "known_error": "In our tests on over 100 crystals, our DFT code's and VASP's mean charges of an element differed by 0.01 e in the median, and by about 0.3 e at most, in perchlorates, where our DFT code's match a calculation with all the electrons."}, "notes": ["Sites are numbered by element in the order of the structure's list, and are given only where an element's atoms differ by 0.05 e or more.", "A Bader charge is not an oxidation state: in a salt it's usually smaller, and in an alloy it also counts how the atoms share the space.", "Our own script averages the atoms' charges, and gives any maximum of the density on a bond between two like atoms of a non-metal or metalloid to those atoms.", "Electrons between the atoms, as in an electride, count as an atom's unless the density has a maximum there.", "The values leave out spin–orbit coupling."], "structure": {"origin_choice": 2, "cell": {"a": 4.546, "c": 6.495}, "sites": [["Nb", "2a", 0.75, 0.25, 0], ["Nb", "2c", 0.25, 0.25, 0.2542], ["W", "2b", 0.75, 0.25, 0.5], ["W", "2c", 0.25, 0.25, 0.7424]], "relaxed_in": "r²SCAN", "starting_structure": "a calculated one from the Alexandria database"}, "values": {"mean_charges_e": {"Nb": 0.48, "W": -0.48}, "charges_of_unlike_sites_e": {"Nb1": 0.43, "Nb2": 0.54, "W1": -0.36, "W2": -0.61}, "mean_basin_volumes_Å3": {"Nb": 15.1, "W": 18.4}}, "ground_state": {"method": "r²SCAN", "program": "our DFT code", "energy_above_hull_meV_per_atom": 10, "magnetic_order": "none"}, "notes_on_the_results": {"notes": ["The remaining notes are on the crystal's structure and ground state.", "The crystal lies 10 meV per atom above another structure of this formula, one from OQMD in space group Fd-3m."]}, "run_times": {"this_property": ["Our DFT code, r²SCAN single point with Bader charges (8 atoms, 640 k-points): 62 s on 4 vCPUs (Intel Xeon)."]}}